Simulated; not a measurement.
{"formula": "BaTeF6", "space_group": "P2_1/c", "property": "band gap", "method": {"name": "HSE06, without phonons or spin–orbit coupling, but for the values that name the coupling", "program": "dft"}, "notes": ["The change that spin–orbit coupling makes to the gap is from HSE06 made self-consistent with it.", "HSE06's band edges weren't searched for again with the coupling, so its gap with that may really be narrower.", "Coordinates of k are in the reciprocal axes of the conventional cell."], "caution": "The crystal's structure or ground state is in some doubt; see the notes after the results.", "values": {"band_gap_eV": 6.65, "gap_type": "direct", "valence_top_at": "zone-boundary point k = (0.5, 0, 0)", "conduction_bottom_at": "zone-boundary point k = (0.5, 0, 0)", "least_direct_gap_eV": 6.65, "band_gap_with_spin_orbit_eV": 6.5, "least_direct_gap_with_spin_orbit_eV": 6.5}, "structure": {"cell": {"a": 4.675, "b": 12.77, "c": 8.638, "beta": 101.3}, "sites": [["Ba", "4e", 0.1531, 0.0056, 0.2889], ["Te", "4e", 0.41, 0.7253, 0.5368], ["F", "4e", 0.1376, 0.6016, 0.4901], ["F", "4e", 0.2226, 0.1942, 0.4505], ["F", "4e", 0.213, 0.7047, 0.8348], ["F", "4e", 0.2947, 0.5518, 0.0855], ["F", "4e", 0.3557, 0.1179, 0.8259], ["F", "4e", 0.428, 0.1543, 0.1196]], "relaxed_in": "r²SCAN", "starting_structure": "a guess, made by putting other elements into another crystal's structure, and relaxing or resizing it with learned potentials"}, "ground_state": {"method": "r²SCAN", "program": "dft", "energy_above_hull_meV_per_atom": 0, "band_gap_eV": 5.72, "band_gap_with_spin_orbit_eV": 5.56, "magnetic_order": "none"}, "notes_on_the_results": {"notes": ["The remaining notes are on the crystal's structure and ground state.", "The ground state's band edges weren't searched for again with spin–orbit coupling, so its gap with that may be too wide."], "on_the_method": {"known_error": "In our tests on 19 halides to which it gave over 6 eV, HSE06 was 2 eV narrower than the measured gap on average."}}, "run_times": {"this_property": ["HSE06 single point with band energies, 2 runs (32 atoms): 21 s (8 k-points, bands at 1 k-point) and 31 s (12 k-points, bands at 6 k-points) on 16 vCPUs (AMD EPYC).", "HSE06+SOC single point with band energies (32 atoms, 8 k-points, bands at 1 k-point): 66 s on 32 vCPUs (AMD EPYC).", "Together these used 49 vCPU-minutes."]}}